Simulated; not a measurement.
{"material": "amorphous Zr₆₂Ba₃₈ oxide", "family": "amorphous high-κ oxides", "design": {"base": "Zr", "second": "Ba", "second_percent": 38, "third": null, "third_percent": 0, "fourth": null, "fourth_percent": 0, "nitrogen": 0}, "nominal_atomic_percent": {"Ba": 14.5, "O": 61.83, "Zr": 23.66}, "method": "One cell of this glass, which learned potentials quenched from the melt and DFT then relaxed. One cell's values scatter about the glass's. Springs kept the hot anions from pairing. So fast a quench leaves more disorder than a real glass has, and the composition may really crystallise or unmix. VASP then calculated the cells in r²SCAN+rVV10 at one k-point, without spin. A learned potential proposes how the ions follow a strain or a field, and directions in which it slides are pinned. That can leave one cell's modulus a fifth too high. The moduli are Voigt's averages, an upper bound. Neighbours are counted within 1.32 times the cation's usual distance to its three nearest anions, and their means are over the cations. The mean bond length averages each kind of bond's median. The formation energy is from the elements' crystals and molecules, with no correction. The electrons' responses are plain r²SCAN's. The spectrum is of independent electrons on a finer mesh, with the empty bands raised by HSE06's shift. Tauc's line is fitted where α is 30,000 to 200,000 per cm, and no gap is given where it ends well below the cells' lowest transitions. The index is at 633 nm, from ε∞ in a finite field, with that spectrum's dispersion.", "check_against_measurements": {"summary": "Against measurements on dense films and bulk glasses of oxides and oxynitrides, this method's mean error, and its root-mean-square error in a change, were: density 1% low and 5% (45 cases); Young's modulus 18% low and 21% (29 cases); index 1% high and 3% (34 cases); dielectric constant κ 3% low and 37% (76 cases); Tauc gap 13% low and 23% (31 cases, and 1 with no value). Over amorphous materials of all sorts, they were 1% high and 2% for 50 bond lengths, and 1% high and 13% for 53 coordination numbers. No formation energy or thermal conductivity was compared.", "properties": {"density": {"bar": "met", "least_change_taken_as_resolved": "12%"}, "Young's modulus": {"bar": "missed, with an error in a change of 21% (23% among films), against a bar of 11% and 64% for predicting no change", "least_change_taken_as_resolved": "26%"}, "refractive index": {"bar": "missed, with an error in a change of 4.1% among films, against a bar of 3.5% and 19% for predicting no change", "least_change_taken_as_resolved": "7%"}, "dielectric constant κ": {"bar": "missed, with an error in a change of 37% (45% among films), against a bar of 15% and 90% for predicting no change", "least_change_taken_as_resolved": "57%"}, "Tauc gap": {"bar": "missed, with an error in a change of 23%, against a bar of 9% and 39% for predicting no change", "least_change_taken_as_resolved": "26%"}, "mean bond length": {"bar": "missed, with an error in a change of 2.7% among films, against a bar of 2% and 22% for predicting no change", "least_change_taken_as_resolved": "4%"}, "mean coordination number": {"bar": "missed, with an error in a change of 13% (15% among films), against a bar of 10% and 69% for predicting no change", "least_change_taken_as_resolved": "17%"}}}, "known_limit": "In the comparison with measurements, five of nine films with much La or Zr had a calculated κ of 1.6 to 1.8 times the measured one, though two of LaLuO₃ had a third too little. So a rise in κ that comes from adding either may not be real.", "atoms_in_the_cell": {"Ba": 14, "O": 62, "Zr": 24}, "density_g_per_cm3": 5.19, "youngs_modulus_gpa": 68.827, "mean_coordination": 6.132, "mean_bond_length_angstrom": 2.363, "formation_energy_ev_per_atom": -3.516, "bulk_modulus_gpa": 53.656, "shear_modulus_gpa": 26.756, "failures": [], "structure_from_the_learned_potential": {"cubic_cell_side_angstrom": 11.79, "positions_angstrom": {"Ba": [[10.614, 2.575, 0.534], [1.63, 10.462, 1.618], [4.033, 5.183, 3.553], [4.983, 9.341, 3.51], [5.469, 9.032, 8.718], [1.956, 2.586, 6.807], [2.14, 3.081, 11.03], [11.744, 11.386, 5.293], [2.182, 8.269, 6.165], [6.027, 3.564, 0.606], [10.087, 8.198, 7.529], [8.398, 2.59, 3.529], [7.724, 11.641, 6.461], [10.418, 8.558, 11.299]], "O": [[2.669, 11.098, 11.168], [10.254, 4.229, 2.493], [9.268, 7.156, 3.893], [11.168, 6.809, 1.867], [4.671, 1.432, 6.827], [0.053, 5.035, 11.244], [2.717, 6.463, 8.084], [2.208, 11.714, 7.099], [8.375, 7.487, 0.849], [0.771, 0.675, 9.504], [6.877, 4.774, 5.772], [3.967, 4.426, 6.068], [1.712, 9.258, 8.717], [10.359, 3.105, 9.867], [5.759, 6.064, 0.123], [5.627, 2.961, 3.749], [7.946, 6.991, 6.652], [2.489, 10.319, 4.502], [11.47, 8.834, 5.465], [5.915, 3.593, 7.851], [3.909, 11.51, 1.77], [8.963, 0.728, 1.691], [11.407, 1.574, 6.957], [8.707, 4.964, 0.279], [8.738, 10.303, 0.421], [9.453, 0.477, 10.373], [7.389, 9.677, 2.602], [3.066, 1.336, 4.182], [10.159, 4.029, 5.128], [5.437, 0.029, 4.417], [4.546, 9.844, 6.4], [3.458, 3.381, 8.887], [10.879, 9.687, 2.639], [7.194, 4.57, 9.835], [0.019, 6.953, 9.072], [5.103, 8.761, 1.033], [3.754, 8.19, 10.323], [11.725, 4.332, 7.791], [6.129, 1.022, 1.246], [1.249, 4.368, 2.136], [2.638, 5.834, 11.117], [9.061, 1.751, 7.916], [9.048, 4.423, 8.078], [3.622, 2.753, 1.847], [2.9, 6.858, 1.809], [0.985, 3.175, 4.504], [9.229, 11.568, 4.402], [5.652, 7.05, 4.327], [7.59, 5.223, 3.012], [10.213, 10.751, 7.779], [6.817, 1.352, 9.502], [7.153, 8.22, 10.482], [7.483, 2.108, 5.77], [0.816, 1.2, 1.81], [8.11, 2.431, 11.554], [1.065, 7.958, 11.631], [5.62, 6.345, 8.325], [6.298, 10.81, 11.25], [4.416, 1.88, 10.93], [0.599, 6.475, 4.345], [9.281, 6.544, 9.704], [4.261, 11.673, 9.178]], "Zr": [[1.922, 2.386, 2.841], [4.844, 1.192, 2.899], [7.044, 9.107, 0.551], [2.239, 11.15, 9.125], [7.406, 6.4, 4.703], [9.152, 5.887, 1.946], [11.065, 7.958, 3.747], [1.891, 7.446, 9.722], [4.112, 5.054, 7.94], [9.076, 10.737, 2.621], [4.989, 1.816, 8.897], [8.324, 2.817, 9.564], [11.664, 4.662, 3.854], [7.637, 6.268, 10.919], [1.145, 6.146, 0.875], [5.741, 2.921, 5.819], [10.632, 0.603, 8.733], [10.278, 3.241, 6.928], [7.266, 5.355, 7.706], [4.143, 7.181, 0.193], [7.887, 0.401, 11.691], [3.695, 11.464, 5.688], [4.526, 11.779, 11.634], [10.832, 5.15, 9.47]]}}, "structure_relaxed_by_dft": {"cubic_cell_side_angstrom": 11.776, "positions_angstrom": {"Ba": [[10.609, 2.575, 0.541], [1.627, 10.407, 1.613], [4.048, 5.167, 3.543], [4.979, 9.332, 3.51], [5.483, 9.043, 8.701], [1.926, 2.587, 6.792], [2.065, 3.009, 10.985], [11.755, 11.374, 5.282], [2.208, 8.215, 6.13], [5.955, 3.567, 0.531], [10.112, 8.175, 7.488], [8.365, 2.606, 3.498], [7.711, 11.615, 6.458], [10.403, 8.583, 11.22]], "O": [[2.65, 11.053, 11.143], [10.236, 4.217, 2.486], [9.293, 7.142, 3.904], [11.179, 6.784, 1.877], [4.706, 1.417, 6.828], [0.079, 5.006, 11.215], [2.691, 6.433, 8.064], [2.219, 11.721, 7.088], [8.38, 7.495, 0.838], [0.772, 0.665, 9.49], [6.877, 4.786, 5.792], [3.971, 4.405, 6.073], [1.685, 9.229, 8.669], [10.362, 3.064, 9.855], [5.766, 6.092, 0.149], [5.643, 2.96, 3.771], [7.944, 7.003, 6.652], [2.5, 10.308, 4.483], [11.501, 8.835, 5.45], [5.912, 3.595, 7.88], [3.887, 11.521, 1.775], [8.968, 0.73, 1.714], [11.353, 1.56, 6.939], [8.852, 5.018, 0.198], [8.729, 10.298, 0.435], [9.439, 0.481, 10.39], [7.384, 9.646, 2.606], [3.06, 1.349, 4.2], [10.119, 4.071, 5.128], [5.441, 0.035, 4.41], [4.56, 9.833, 6.382], [3.43, 3.344, 8.87], [10.888, 9.68, 2.632], [7.16, 4.571, 9.87], [11.766, 6.937, 9.092], [5.064, 8.813, 1.005], [3.74, 8.197, 10.281], [11.659, 4.324, 7.773], [6.119, 1.038, 1.243], [1.259, 4.358, 2.147], [2.655, 5.833, 11.09], [9.012, 1.724, 7.943], [9.012, 4.382, 8.102], [3.639, 2.775, 1.875], [2.905, 6.85, 1.799], [0.915, 3.116, 4.486], [9.223, 11.518, 4.42], [5.648, 7.047, 4.341], [7.586, 5.24, 2.982], [10.176, 10.723, 7.81], [6.786, 1.372, 9.583], [7.157, 8.231, 10.466], [7.525, 2.132, 5.776], [0.847, 1.185, 1.764], [8.117, 2.463, 11.591], [1.054, 7.944, 11.614], [5.599, 6.352, 8.329], [6.299, 10.804, 11.236], [4.356, 1.861, 10.927], [0.636, 6.461, 4.35], [9.202, 6.545, 9.583], [4.264, 11.643, 9.175]], "Zr": [[1.918, 2.378, 2.834], [4.846, 1.207, 2.893], [7.034, 9.109, 0.554], [2.236, 11.114, 9.103], [7.415, 6.395, 4.7], [9.171, 5.898, 1.93], [11.085, 7.95, 3.739], [1.884, 7.425, 9.701], [4.104, 5.037, 7.949], [9.078, 10.712, 2.622], [4.968, 1.812, 8.896], [8.304, 2.821, 9.587], [11.639, 4.659, 3.853], [7.648, 6.284, 10.911], [1.153, 6.119, 0.857], [5.766, 2.93, 5.835], [10.603, 0.608, 8.741], [10.206, 3.215, 6.905], [7.265, 5.388, 7.733], [4.139, 7.199, 0.183], [7.872, 0.42, 11.696], [3.701, 11.455, 5.673], [4.51, 11.739, 11.619], [10.783, 5.134, 9.457]]}}, "run_times": ["melt and quench on the learned potential PET-MAD-S 1.6 (with VASP's single points, to correct its pressure), 6 runs (100 to 102 atoms): 8,282 to 8,746 s each on 4 vCPUs (AMD EPYC).", "r²SCAN+rVV10 relaxation in VASP, 6 runs (100 to 102 atoms): 699 to 2,907 s each on 16 vCPUs (AMD EPYC, Intel Xeon).", "r²SCAN response to a field in VASP, 4 runs (100 to 102 atoms): 1,677 to 3,424 s each on 16 vCPUs (AMD EPYC, Intel Xeon).", "r²SCAN+rVV10 force constants in VASP, 4 runs (100 to 102 atoms): 740 to 1,029 s each on 16 vCPUs (AMD EPYC, Intel Xeon).", "r²SCAN+rVV10 elastic constants in VASP, 6 runs (100 to 102 atoms): 1,202 to 2,801 s each on 16 vCPUs (AMD EPYC, Intel Xeon).", "HSE06 levels in VASP, 4 runs (100 to 102 atoms): 238 to 634 s each on 16 vCPUs (AMD EPYC).", "r²SCAN optical spectrum in VASP, 4 runs (100 to 102 atoms): 773 to 1,175 s each on 16 vCPUs (AMD EPYC, Intel Xeon)."]}